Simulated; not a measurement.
{"formula": "Ba4Ta2O9", "space_group": "P-3c1", "property": "lattice thermal conductivity", "of": {"temperature_K": 300}, "method": {"name": "harmonic phonons by finite displacements in r²SCAN", "program": "Our DFT code for the forces and phonopy 4.13 for the interpolation, with our own scripts for the force constants and sums", "known_error": "In our tests of r²SCAN, 11 of 136 crystals with a measured structure had an imaginary mode, and in 7 crystals whose lowest mode was at 20i to 73i cm⁻¹, VASP's lay within 9 cm⁻¹ of it."}, "notes": ["The values leave out spin–orbit coupling.", "The remaining notes are on the crystal's structure and ground state.", "In a wide-gap oxide of Ti, V, Nb, Ta, Mo or W, the gap in r²SCAN is typically 0 to 15% below the measured edge of absorption, by our tests."], "caution": "Some of these results are doubtful; see the notes after them.", "values": {"conductivity_W_per_m_K": null}, "structure": {"cell": {"a": 6.198, "c": 15.593}, "sites": [["Ba", "4d", "1/3", "2/3", 0.0323], ["Ba", "4d", "1/3", "2/3", 0.2931], ["Ta", "4c", 0, 0, 0.1512], ["O", "6f", 0.2351, 0, 0.25], ["O", "12g", 0.0426, 0.2967, 0.9038]], "relaxed_in": "r²SCAN", "starting_structure": "a calculated one from the Materials Project"}, "ground_state": {"method": "r²SCAN", "program": "our DFT code", "energy_above_hull_meV_per_atom": 85, "magnetic_order": "none"}, "notes_on_the_results": {"notes": ["No conductivity was calculated, since the Boltzmann equation needs every phonon to be real.", "There are imaginary modes at 2 of the 4 wavevectors that were calculated. The lowest calculated mode is 46i cm⁻¹ at M. It has 38% of its kinetic energy on O, 36% on Ta and 26% on Ba. O moves furthest. So the crystal would distort at 0 K, unless zero-point motion prevents it. Heat can make such a structure stable, which harmonic phonons can't show.", "The remaining notes are on the crystal's structure and ground state.", "The crystal lies 85 meV per atom above another structure of this formula, one from the Materials Project in space group P6_3/m."]}, "run_times": {"this_property": ["Our DFT code, r²SCAN single point (30 atoms, 32 k-points): 32 s on 4 vCPUs (Intel Xeon).", "Our DFT code, r²SCAN single point, 70 runs: from 9 s (30 atoms, 32 k-points) to 1.8 min (60 atoms, 16 k-points) on 16 vCPUs, summing to 43 min.", "Our DFT code, r²SCAN DFPT permittivity and Born charges with their ground state (30 atoms, 36 k-points, further k-points of its own for the field's response): 46 s on 16 vCPUs (Intel Xeon).", "phonopy, phonon spectrum and thermal properties from given force constants (30 atoms): 7 s on 4 vCPUs (AMD EPYC).", "phonopy, phonon density of states from given force constants (30 atoms): 3 s on 4 vCPUs (AMD EPYC).", "Together these used 12 vCPU-hours."]}}